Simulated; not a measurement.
{"formula": "Sr3ZnPtO6", "space_group": "R-3c", "property": "point defect", "of": {"defect": "Sr on Zn's site"}, "method": {"name": "r²SCAN supercell at one k-point, searched from several starting structures in PBEsol, corrected for its size, and set against HSE06's band edges", "program": "VASP 6.6.1, with our DFT code for the band edges and the permittivity, and pydefect 0.10.1 for the correction"}, "notes": ["Charges from +2 to −4 were calculated, in a supercell of 66 atoms whose images lie 9.6 Å apart. There, at one mean-value k-point, away from Γ, VASP relaxed 25 defect structures with PBEsol, and then, with r²SCAN, the best at each charge that the defect held. A relaxation stops, often at its first step in the second functional, once it is predicted to gain under 4 meV more in the first or 8 meV in the second, and that gain is counted. One that runs out of steps may have up to 50 meV left. The size correction (after Kumagai and Oba) uses a static permittivity of 12.9 to 13.5 by axis.", "The band edges are HSE06's, by our DFT code, 4.4 eV apart. Aligned by the mean electrostatic potential, HSE06's valence-band top lies 0.88 eV below r²SCAN's, and its conduction-band bottom 0.47 eV above r²SCAN's, whose gap is 3.04 eV with the supercell's settings. These values leave out spin–orbit coupling, which narrows the ground state's gap by 0.07 eV. Unless it is said below, a deep level stays put while those edges move, so its depth changes by that edge's shift.", "The remaining notes are on the crystal's structure and ground state.", "In our tests on compounds of Rh, Ir, Pd, Pt or Au with oxygen or a halogen, the gap in r²SCAN was typically 30 to 50% narrower than HSE06's, which may itself be too wide."], "caution": "Some of these results are doubtful; see the notes after them.", "structure": {"cell": {"a": 9.602, "c": 11.245}, "sites": [["Sr", "18e", 0.3644, 0, 0.25], ["Zn", "6a", 0, 0, 0.25], ["Pt", "6b", 0, 0, 0], ["O", "36f", 0.0202, 0.1727, 0.3861]], "relaxed_in": "r²SCAN", "starting_structure": "a measured one from the Crystallography Open Database"}, "values": {"stable_charges": null, "transition_levels": null, "formation_energy_with_fermi_level_at_valence_band_top_eV": null, "formation_energy_with_fermi_level_in_mid_gap_eV": null}, "ground_state": {"method": "r²SCAN", "program": "our DFT code", "energy_above_hull_meV_per_atom": 0, "magnetic_order": "none"}, "notes_on_the_results": {"notes": ["The defect's levels aren't settled, since at a charge of −1, −2 and −3 a run didn't finish or didn't settle, and at a charge of −4 the whole cell rearranged. Started from the same rearrangement, the perfect supercell gains nothing that matters in PBEsol, so the rearrangement is the defect's own, and reaches too far for this cell.", "The study goes on without counting those runs of the defect, so none of the numbers below is settled. As the Fermi level rises through the gap, the defect's charge goes from +1 to 0, then −1, then −2, then −4. (+1/0) lies 0.31 eV above the valence-band top and 4.09 eV below the conduction-band bottom: its hole traps itself on a single Pt (one with 6 O neighbours). That comes from the closed shell's own orbital, counted from the band edge, which avoids the self-interaction that spreads such a carrier. This level moves with that edge, so HSE06's shift is no part of its depth. This study doesn't try the perfect crystal, which may trap a hole as deeply by itself. (0/−1) lies 3.31 eV above the valence-band top and 1.08 eV below the conduction-band bottom. (−1/−2) lies 3.40 eV above the valence-band top and 1.00 eV below the conduction-band bottom. (−2/−4) lies 3.90 eV above the valence-band top and 0.49 eV below the conduction-band bottom. It takes more than one electron at once, but there the charge −3 lies 0.03 eV higher, so near that a negative U isn't shown.", "At a charge of 0, it has 6 O at 2.39 Å and 2 Pt at 2.87 Å, where Zn had 6 O at 2.19 Å and 2 Pt at 2.81 Å. At a charge of −1, with one unpaired electron and 55% of the atoms' spin on one Pt, it has 6 O at 2.39 to 2.42 Å and 2 Pt at 2.83 to 2.89 Å, where Zn had 6 O at 2.19 Å and 2 Pt at 2.81 Å. At a charge of −2, it has 6 O at 2.38 to 2.42 Å and 2 Pt at 2.89 Å, where Zn had 6 O at 2.19 Å and 2 Pt at 2.81 Å. At a charge of −4, it has 6 O at 2.44 to 2.49 Å and 2 Pt at 2.82 Å, where Zn had 6 O at 2.19 Å and 2 Pt at 2.81 Å. At a charge of +1 the defect has the trapped hole. 50% of its orbital is on one Pt, with 36% in all on four O nearby. The Pt's 6 bonds to O, of 2.02 to 2.06 Å, shorten by between 0.01 and 0.07 Å.", "Formation energy, not settled: 0.44 eV with the Fermi level in mid-gap (0.13 eV at the valence-band top and −2.63 eV at the conduction-band bottom), under the conditions of growth that favour the defect most, with chemical potentials, counted from the elements at 0 K, of −4.25 eV for Sr and −1.59 eV for Zn, in equilibrium with solid Sr₄PtO₆ from the Materials Project. Under the conditions that favour it least, it costs 0.39 eV more. Where the energy is below zero, the defect would form until it had moved the Fermi level.", "At a charge of −1 the defect can capture a hole from the valence-band top, which frees 3.31 eV. Its luminescence isn't settled, since its levels aren't, so these numbers are only for information. The atoms then move, by 3.1 amu^½ Å in mass-weighted distance, and give 1.45 eV to phonons, so the emission peaks at 1.86 eV. Of that relaxation, 0.27 eV is the correction for the cell's size, mostly for the ions' polarisation beyond it. The motion and its forces are only those within the cell. By the forces that set off that motion, the phonons' mean energy is 51 meV, and so the Huang–Rhys factor is 28. That makes the band 0.64 eV wide at half its height in the cold, and 0.74 eV at 300 K. The two states' parabolas cross 0.60 eV up, which is the classical barrier to capture without light. Any error in HSE06's gap passes into these energies.", "At a charge of −1, −2, −3 and −4 at least one starting structure didn't settle, or rearranged the whole cell, and is left out.", "These further numbers aren't settled. Another state at a charge of −4 isn't counted, since the whole cell rearranged. If it is counted, then by r²SCAN's own states, at +2, 0, −1, −2, −3 and −4, without the trapped one, (−1/−4) lies 1.07 eV below the conduction-band bottom.", "An electron that might trap itself beside it wasn't sought. This Sr has its usual valence at a charge of 0, so at −2 and −4 the last electrons may be trapped on the host's atoms beside it. Only the nearest neighbours are listed, so longer bonds may be left out."], "on_the_method": {"known_error": "This sort of defect wasn't checked systematically, but donors' levels deeper than 0.1 eV were 0.4 eV from measured ones on average, and anion vacancies' 0.6 eV; formation energies were 0.5 eV off for Schottky and Frenkel pairs, nearly all in halides, and a like calculation of neutral oxygen vacancies was 0.8 eV off."}}, "run_times": {"this_property": ["Our DFT code, r²SCAN single point (22 atoms, 32 k-points): 11 s on 4 vCPUs (Intel Xeon).", "Our DFT code, HSE06 single point with band energies (22 atoms, 3×3×3 k-mesh, bands at 2 k-points): 35 s on 16 vCPUs (AMD EPYC).", "Our DFT code, r²SCAN single point with band energies (22 atoms, 80 k-points, bands at 4 k-points): 19 s on 4 vCPUs (Intel Xeon).", "Our DFT code, r²SCAN DFPT Γ-point phonons, permittivity and Born charges with their ground state (22 atoms, 32 k-points, further k-points of its own for the field's response): 57 s on 16 vCPUs (Intel Xeon).", "pydefect, finite-size charge corrections, 24 runs: 2 to 5 s each on 4 vCPUs (AMD EPYC), summing to 73 s.", "Its runs, timed or not, include those on the perfect crystal, and any on an element, but not those behind its hull of competing phases."]}}